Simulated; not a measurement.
{"formula": "Nb3Pb", "space_group": "Pm-3n", "property": "relaxed structure and ground state", "method": {"name": "vdW-DF-cx", "program": "VASP 6.6.1", "in_general": "The crystal is relaxed with density functional theory in VASP, a plane-wave PAW code, using vdW-DF-cx, a nonlocal van der Waals functional, with spin. DFT starts from a learned potential's guess (PET-MAD or PET-OMat) where that lies near the starting structure, and from the starting structure too where the guess goes far. A few collinear magnetic orders are tried wherever a moment survives, and the relaxation keeps the starting symmetry unless such an order lowers it. All this is at 0 K, for perfectly ordered crystals, without zero-point energy, spin–orbit coupling or a Hubbard U. VASP gives the energies, forces and stresses, and our own optimiser moves the atoms and the cell, with the stress corrected for the finite cutoff."}, "values": {"volume_Å3_per_atom": 18.76, "density_g_per_cm3": 10.75, "formation_energy_eV_per_atom": 0.08, "band_gap_eV": 0.0, "magnetic_order": "none"}, "structure": {"cell": {"a": 5.315}, "sites": [["Nb", "6c", 0.25, 0, 0.5], ["Pb", "2a", 0, 0, 0]], "relaxed_in": "vdW-DF-cx", "starting_structure": "a measured one from the Crystallography Open Database", "before_relaxation": {"space_group": "Pm-3n", "cell": {"a": 5.27}, "sites": [["Nb", "6c", 0.25, 0, 0.5], ["Pb", "2a", 0, 0, 0]]}}, "measured": ["Measured at an unlisted temperature: a = 5.270 Å (Monatshefte für Chemie 94, 473, 1963; COD 1523834). The relaxed volume is 2.6% larger."], "notes_on_the_results": {"notes": ["Relaxed Nb₃Pb: space group Pm-3n, 8 atoms in the primitive cell, 18.76 Å³ per atom, 10.75 g/cm³", "Neighbours: Nb has 10 Nb (2 at 2.66 and 8 at 3.25 Å) and 4 Pb at 2.97 Å. Pb has 12 Nb at 2.97 Å [icosahedron].", "Formation energy: 0.080 eV per atom, from bcc Nb (space group Im-3m) and fcc Pb (space group Fm-3m).", "Magnetism: no moments. No lower state came from starting with parallel or opposed spins.", "Band gap (vdW-DF-cx): none, so it is a metal. The density of states at the Fermi level, averaged over about 0.1 eV, is 1.73 per eV per atom."]}, "run_times": {"this_calculation": ["VASP, vdW-DF-cx single point, 6 runs (8 atoms): from 32 s (256 k-points, light settings) to 2.6 min (256 k-points, spin-polarised, light settings) on 16 vCPUs, summing to 9.8 min.", "VASP, vdW-DF-cx single point, 3 runs (16 atoms, 128 k-points, spin-polarised, light settings): 3.1 to 5.0 min each on 32 vCPUs, summing to 11 min.", "The learned potential PET-OMat, finite-difference Hessian to precondition DFT's relaxation (8 atoms): 11 s on 4 vCPUs (AMD EPYC).", "VASP, vdW-DF-cx relaxation (8 atoms, 128 k-points, 4 steps): 2.1 min on 16 vCPUs (Intel Xeon).", "VASP, vdW-DF-cx single point with band energies (8 atoms, 500 k-points, bands at 48 k-points): 6.5 min on 16 vCPUs (AMD EPYC).", "Together these used 11 vCPU-hours."]}}